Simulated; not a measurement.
{"formula": "Ni2Pd6Au3", "space_group": "P-1", "property": "relaxed structure and formation energy", "method": {"name": "r²SCAN", "program": "dft", "known_error": "On magnetic metals in our tests, it missed measured formation enthalpies by 0.08 eV per atom and volumes by 2% on average. Its competing phases and elements may have used any of our builds. Put on one zero, their energies agreed within 0.13 meV per atom in nine of ten, but about one magnetic run in fifty ended in another state."}, "notes": ["A learned potential took the relaxation's first steps, and DFT finished it. No distortion of lower symmetry was looked for, except any that an order of spins or orbitals brings, so the crystal may be unstable against one.", "The values with spin–orbit coupling rest on a further run, with no atom moved and the spins started along c. All the others leave it out.", "The hull is built from a list of measured and predicted phases of these elements, in the same method. Most of those were relaxed by a learned potential and then loosely by DFT, which in a few left the potential's cell as it was.", "In our tests the cohesive energies of 22 transition metals missed by 0.4 eV per atom on average, and a compound carries its elements' errors in proportion.", "The states at the Fermi level are averaged over about 0.1 eV.", "A label such as Pd1 counts that element's sites, in the structure's order.", "The formation energy is relative to ferromagnetic fcc Ni, fcc Pd (ferromagnetic in r²SCAN, unlike the real metal; the moments lower that metal by about 10 meV per Pd atom) and fcc Au.", "Our list of phases has no other structure of this formula, so none was compared.", "r²SCAN can give a metal moments that are too large, or that the real one lacks, and can choose the wrong order."], "structure": {"cell": {"a": 4.785, "b": 6.197, "c": 6.243, "alpha": 107.29, "beta": 105.38, "gamma": 97.96}, "sites": [["Ni", "2i", 0.4523, 0.0972, 0.8037], ["Pd", "2i", 0.0885, 0.8216, 0.3614], ["Pd", "2i", 0.2749, 0.4595, 0.0906], ["Pd", "2i", 0.3672, 0.2671, 0.4604], ["Au", "1a", 0, 0, 0], ["Au", "2i", 0.1955, 0.6489, 0.7345]], "relaxed_in": "r²SCAN", "before_relaxation": {"source": "a calculated one from the Alexandria database", "space_group": "P-1", "cell": {"a": 4.825, "b": 6.261, "c": 6.311, "alpha": 107.57, "beta": 105.2, "gamma": 98.28}, "sites": [["Ni", "2i", 0.4526, 0.094, 0.8099], ["Pd", "2i", 0.091, 0.8221, 0.3629], ["Pd", "2i", 0.2754, 0.4579, 0.0894], ["Pd", "2i", 0.3687, 0.2673, 0.461], ["Au", "1a", 0, 0, 0], ["Au", "2i", 0.194, 0.6481, 0.7343]]}}, "values": {"formation_energy_eV_per_atom": -0.016, "energy_above_hull_meV_per_atom": 53, "cohesive_energy_eV_per_atom": 4.03, "band_gap_eV": 0.0, "states_at_fermi_level_per_eV_per_atom": 0.59, "unenhanced_sommerfeld_coefficient_mJ_per_K2_per_mol_of_atoms": 1.4, "density_g_per_cm3": 13.5, "volume_Å3_per_atom": 15.06, "magnetic_order": "ferromagnetic", "kind_of_order_is_decided_in_this_method": true, "net_moment_μB_per_formula_unit": 3.06, "formation_energy_with_spin_orbit_eV_per_atom": -0.022, "band_gap_with_spin_orbit_eV": 0.0, "states_at_fermi_level_with_spin_orbit_per_eV_per_atom": 0.6, "dimensions_of_bonding": 3, "is_polar": false, "nearest_neighbours_Å": {"Ni–Pd": 2.62, "Ni–Au": 2.73, "Pd–Au": 2.74}, "neighbours": {"Ni": "7 Pd at 2.62 to 2.81 Å, 4 Au at 2.73 to 2.83 Å and 1 Ni at 3.00 Å [cuboctahedron]", "Pd1": "3 Ni (1 at 2.70, 1 at 2.71 and 1 at 2.72 Å), 6 Pd at 2.70 to 2.79 Å and 3 Au (1 at 2.76, 1 at 2.80 and 1 at 2.85 Å) [cuboctahedron]", "Pd2": "2 Ni at 2.68 and 2.81 Å, 6 Pd at 2.74 to 2.86 Å and 4 Au at 2.74 to 2.83 Å [cuboctahedron]", "Pd3": "2 Ni at 2.62 and 2.76 Å, 6 Pd at 2.70 to 2.86 Å and 4 Au at 2.75 to 2.84 Å [cuboctahedron]", "Au1": "6 Pd (2 at 2.76 and 4 at 2.79 Å), 2 Au at 2.76 Å and 4 Ni (2 at 2.81 and 2 at 2.83 Å) [cuboctahedron]", "Au2": "2 Ni at 2.73 and 2.76 Å, 8 Pd at 2.74 to 2.85 Å and 2 Au at 2.76 and 2.90 Å [cuboctahedron]"}, "lowest_mixture_of_other_formulas": [{"formula": "PdAu", "space_group": "I4_1/amd", "share_of_atoms": 0.545, "formation_energy_eV_per_atom": -0.111, "structure_is_from": "our own calculations"}, {"formula": "NiPd3", "space_group": "P4/mmm", "share_of_atoms": 0.364, "formation_energy_eV_per_atom": -0.023, "structure_is_by_analogy": true}, {"formula": "Ni", "share_of_atoms": 0.091}], "energy_above_that_mixture_meV_per_atom": 53}, "run_times": {"relaxation_and_ground_state": ["The learned potential PET-OMat, first guess at the structure, which DFT may not use (11 atoms): 10 s on 4 vCPUs (AMD EPYC).", "r²SCAN single point (11 atoms, 72 k-points, spin-polarised): 56 s on 4 vCPUs (Intel Xeon).", "r²SCAN single point, 29 runs: from 6 s (11 atoms, 210 k-points, light settings) to 8.2 min (44 atoms, 144 k-points, spin-polarised) on 16 vCPUs, summing to 41 min.", "r²SCAN relaxation, 3 runs (spin-polarised): from 99 s (11 atoms, 240 k-points, 5 steps) to 12 min (44 atoms, 60 k-points, 11 steps) on 16 vCPUs (Intel Xeon), summing to 18 min.", "r²SCAN single point with band energies, 2 runs (11 atoms, 576 k-points, bands at 362 k-points, spin-polarised): 2.0 to 3.4 min each on 16 vCPUs (Intel Xeon).", "r²SCAN single point with density of states (11 atoms, 120 k-points, 960-point k-mesh for the density of states, spin-polarised): 58 s on 16 vCPUs (Intel Xeon).", "r²SCAN+SOC single point with density of states (11 atoms, 120 k-points, 960-point k-mesh for the density of states): 2.7 min on 16 vCPUs (AMD EPYC).", "Together these used 18 vCPU-hours."]}}